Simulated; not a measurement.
{"formula": "GdAl2", "space_group": "Fd-3m", "property": "relaxed structure and ground state", "method": {"name": "vdW-DF-cx", "program": "VASP 6.6.1", "in_general": "The crystal is relaxed with density functional theory in VASP, a plane-wave PAW code, using vdW-DF-cx, a nonlocal van der Waals functional, with spin. DFT starts from a learned potential's guess (PET-MAD or PET-OMat) where that lies near the starting structure, and from the starting structure too where the guess goes far. A few collinear magnetic orders are tried wherever a moment survives, and the relaxation keeps the starting symmetry unless such an order lowers it. All this is at 0 K, for perfectly ordered crystals, without zero-point energy, spin–orbit coupling or a Hubbard U. VASP gives the energies, forces and stresses, and our own optimiser moves the atoms and the cell, with the stress corrected for the finite cutoff."}, "structure": {"origin_choice": 2, "cell": {"a": 7.858}, "sites": [["Gd", "8a", 0.125, 0.125, 0.125], ["Al", "16d", 0.5, 0.5, 0.5]], "relaxed_in": "vdW-DF-cx", "starting_structure": "a calculated one from the Materials Project", "before_relaxation": {"space_group": "Fd-3m", "origin_choice": 2, "cell": {"a": 7.884}, "sites": [["Gd", "8a", 0.125, 0.125, 0.125], ["Al", "16d", 0.5, 0.5, 0.5]]}}, "values": {"volume_Å3_per_atom": 20.22, "density_g_per_cm3": 5.78, "formation_energy_eV_per_atom": -0.552, "band_gap_eV": 0.0, "magnetic_order": "ferromagnetic", "net_spin_moment_μB_per_formula_unit": 7.37, "largest_atomic_spin_moment_μB": 7.15}, "notes_on_the_results": {"notes": ["Relaxed GdAl₂: space group Fd-3m, 6 atoms in the primitive cell, 20.22 Å³ per atom, 5.78 g/cm³", "Neighbours: Gd has 12 Al at 3.26 Å and 4 Gd at 3.40 Å. Al has 6 Al at 2.78 Å and 6 Gd at 3.26 Å [icosahedron].", "Formation energy: −0.552 eV per atom, from hcp Gd (space group P6_3/mmc, antiferromagnetic in vdW-DF-cx, unlike the real metal) and fcc Al (space group Fm-3m).", "Magnetism: ferromagnetic, with a net moment of 7.37 μB per formula unit (μ₀M = 1.415 T). The moments within atomic spheres, whose radii are about 0.4 of each atom's shortest bond and so grow with it, are Gd 7.15 μB.", "This is the lowest state found from six collinear starts. On the structure relaxed from parallel spins, rougher runs with fewer k-points give the states these energies in meV per Gd, by the share of Gd–Gd pairs that are opposed: parallel, 0; 1/4 at 3.40 Å and 3/4 at 6.52 Å, +16.5; 1/4 at 3.40 Å and 7/12 at 6.52 Å, +18.8; half at 3.40 Å and half at 6.52 Å, +25; all at 3.40 Å and all at 6.52 Å, +30. With each relaxed and with the full k-points, the best other state lies 18.1 meV per Gd higher. The list leaves out further states, from +38 up.", "Band gap (vdW-DF-cx): none, so it is a metal. The density of states at the Fermi level, averaged over about 0.1 eV, is 0.56 per eV per atom. Its spin polarisation is 39%, in favour of the minority spin."]}, "run_times": {"this_calculation": ["VASP, vdW-DF-cx single point, 10 runs (spin-polarised): from 22 s (6 atoms, 4×4×4 k-mesh, light settings) to 4.0 min (12 atoms, 256 k-points) on 16 vCPUs, summing to 16 min.", "VASP, vdW-DF-cx single point (24 atoms, 64 k-points, spin-polarised, light settings): 8.9 min on 32 vCPUs (AMD EPYC).", "The learned potential PET-OMat, finite-difference Hessian to precondition DFT's relaxation, 2 runs: 9 s (12 atoms) and 10 s (6 atoms) on 4 vCPUs (Intel Xeon).", "VASP, vdW-DF-cx relaxation, 2 runs (spin-polarised, 3 steps): 3.4 min (6 atoms, 6×6×6 k-mesh) and 17 min (12 atoms, 256 k-points) on 16 vCPUs (AMD EPYC).", "VASP, vdW-DF-cx single point with band energies (6 atoms, 8×8×8 k-mesh, bands at 45 k-points, spin-polarised): 1.8 min on 16 vCPUs (AMD EPYC).", "Together these used 15 vCPU-hours."]}}